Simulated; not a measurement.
{"formula": "C18H12MnN2O4", "space_group": "P-1", "property": "magnetocrystalline anisotropy and orbital moments", "method": {"name": "r²SCAN with spin–orbit coupling, in the projected form, by second variation", "program": "dft", "known_error": "On insulators with first-row d³ or high-spin d⁵ ions in our tests, it missed the measured anisotropy by up to 0.35 meV per magnetic atom. On eight of those in the DFT code, second variation missed by up to 0.13 meV, which was half of that crystal's measured value, and gave the wrong sign for one with a tiny anisotropy. r²SCAN has no unique form for spins that can tilt. On 60 random magnets with small cells, in the DFT code but with older PAW data and coarser k-meshes, the spin–orbit part in its multicollinear form, which we trust less, differed from the projected form's by a median of 21%, and had the other sign for 6. In the projected form, second variation came within 10% of self-consistent runs for 56 of the 58 of those that had both."}, "notes": ["The anisotropy is for 0 K, and includes the dipolar energy.", "The remaining notes are on the crystal's structure and ground state.", "Without a U, the gap in r²SCAN+rVV10 of a compound with moments on an open d shell can be several times too narrow.", "r²SCAN+rVV10 can choose the wrong magnetic order, or give one to a crystal that really has none."], "caution": "The crystal's structure or ground state is in some doubt; see the notes after the results.", "structure": {"cell": {"a": 8.578, "b": 9.043, "c": 11.58, "alpha": 88.64, "beta": 112.67, "gamma": 107.5}, "sites": [["N", "2i", 0.2231, 0.3451, 0.0485], ["N", "2i", 0.2028, 0.6082, 0.311], ["H", "2i", 0.0553, 0.1406, 0.0741], ["H", "2i", 0.0172, 0.4395, 0.3535], ["H", "2i", 0.049, 0.7435, 0.5163], ["H", "2i", 0.0794, 0.8918, 0.7065], ["H", "2i", 0.2432, 0.1362, 0.2931], ["H", "2i", 0.2086, 0.457, 0.5793], ["H", "2i", 0.3804, 0.1914, 0.4928], ["H", "2i", 0.3334, 0.9616, 0.1376], ["H", "2i", 0.4158, 0.7928, 0.831], ["H", "2i", 0.3819, 0.4376, 0.7396], ["H", "2i", 0.4139, 0.5448, 0.0423], ["H", "2i", 0.4054, 0.7778, 0.2857], ["Mn", "2i", -0.0234, 0.6224, 0.1319], ["C", "2i", 0.0183, 0.0841, 0.6063], ["C", "2i", 0.0364, 0.1781, 0.7175], ["C", "2i", 0.0261, 0.8555, 0.51], ["C", "2i", 0.0439, 0.9384, 0.6161], ["C", "2i", 0.1803, 0.2337, 0.1195], ["C", "2i", 0.1518, 0.5201, 0.3926], ["C", "2i", 0.2174, 0.7133, 0.9692], ["C", "2i", 0.2876, 0.2332, 0.2446], ["C", "2i", 0.2601, 0.5304, 0.5185], ["C", "2i", 0.3799, 0.4576, 0.1019], ["C", "2i", 0.3608, 0.863, 0.9827], ["C", "2i", 0.368, 0.7095, 0.3546], ["C", "2i", 0.4482, 0.3538, 0.3015], ["C", "2i", 0.4079, 0.9793, 0.0785], ["C", "2i", 0.4534, 0.8845, 0.9042], ["C", "2i", 0.433, 0.6361, 0.565], ["C", "2i", 0.4945, 0.467, 0.2257], ["C", "2i", 0.5135, 0.2733, 0.5208], ["O", "2i", 0.035, 0.8837, 0.2093], ["O", "2i", 0.1197, 0.3233, 0.7309], ["O", "2i", 0.16, 0.6178, 0.8729], ["O", "2i", 0.1678, 0.6881, 0.0589]], "relaxed_in": "r²SCAN+rVV10", "starting_structure": "a measured one from the Crystallography Open Database"}, "values": {"anisotropy_constant_MJ_per_m3": 0.01, "anisotropy_energy_meV_per_magnetic_atom": 0.026, "easy_axis": "[1 −0.50 0.78]", "hard_axis": "[0.08 1 0.90]", "direction_is_clear_of_the_known_error": false}, "ground_state": {"method": "r²SCAN+rVV10", "program": "dft", "energy_above_hull_meV_per_atom": 203, "magnetic_order": "antiferromagnetic"}, "notes_on_the_results": {"notes": ["In the calculated order, spins are opposed in all of the Mn–Mn pairs at 4.02 Å. The real crystal's pattern can be another.", "Spin–orbit coupling is added to the collinear state by second variation. In r²SCAN the spin moments within atomic spheres are Mn ±4.08 μB. Without spin–orbit coupling, and on a rough k-mesh, the gap is about 1.1 eV.", "The easiest direction comes out as [1 −0.50 0.78]. Spins along [1 0.78 −0.10] cost 0.0257 meV per magnetic atom more, and along [0.08 1 0.90], the hardest, 0.0633. The barrier between the first two is K = 0.0105 MJ/m³. K is less than semilocal functionals usually miss by in an insulator, so which direction is easier isn't settled.", "In meV per magnetic atom, the energy along [1 0.78 −0.10] less that along [1 −0.50 0.78] is made of +0.0289 from spin–orbit coupling in second variation and −0.0032 from the dipolar fields between the atoms (without a sample's shape). Half the change in each element's spin–orbit energy is N +0.0046, H +0.0000, Mn +0.0196, C +0.0007, O +0.0038. That splits what two elements cause together equally between them, and would add up to the first part if second order were exact.", "Orbital moments projected on orthogonalised (Löwdin) atomic orbitals are all under 0.002 μB.", "The dipolar part is summed over the spin density of the run without spin–orbit coupling. It leaves out each atom's field on itself, taking an atom to be all the points that lie nearest to it. With touching spheres as the atoms, it would be +0.0025 meV per magnetic atom, in place of −0.0032.", "In its projected form, r²SCAN sees the spin density only along the direction that is being tested, so a tilt of the spins away from that direction has no exchange field.", "The finest k-mesh has 96 points, with a smearing of 0.05 eV. The directions are compared by their free energies at that smearing. The PAW data and the cutoff, of 594 eV, are the defaults of the DFT code.", "The remaining notes are on the crystal's structure and ground state.", "The crystal's relaxation moved far from the starting structure.", "Its volume ends 10% smaller and its cell's b ends 12% shorter than in the measured structure from which it began, which is beyond the usual error."]}, "run_times": {"this_property": ["r²SCAN single point (148 atoms, 12 k-points, spin-polarised): 2.0 min on 16 vCPUs (Intel Xeon).", "NumPy and SciPy, dipolar sum over the spin density: 4.4 min on 16 vCPUs (Intel Xeon).", "r²SCAN single point with force-theorem magnetic anisotropy, continued from the converged state, 2 runs (148 atoms, 12 k-points, spin-polarised): 5.8 min and 21 min (96-point k-mesh for the non-self-consistent bands) on 16 vCPUs (Intel Xeon).", "Together these used 8.8 vCPU-hours."]}}